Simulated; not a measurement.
{"formula": "TlPd2S3", "space_group": "P-3m1", "property": "refractive index and optical absorption", "method": {"name": "r²SCAN by independent particles, moved to HSE06's gap, without excitons, local fields, phonons or spin–orbit coupling", "program": "dft", "known_error": "In our tests on 54 crystals with direct gaps over 1.2 eV, it missed the refractive index measured below the gap by 3% on average, while Abbe numbers were about a quarter too high, and absorption near the edge was often only half the measured."}, "notes": ["If p, d or f levels of Tl form a band edge, spin–orbit coupling mixes them, which can brighten a weak or forbidden transition, though not one that parity forbids.", "The onsets share the error of HSE06's gap. In our tests on nine compounds of Pd, Pt or Ir without moments, none an oxide, fluoride or chloride, HSE06 missed the measured gap by 0.3 eV on average, either way.", "Coordinates of k are in the reciprocal axes of the conventional cell."], "caution": "Some of these results are doubtful; see the notes after them.", "structure": {"cell": {"a": 7.067, "c": 6.016}, "sites": [["Tl", "2d", "1/3", "2/3", 0.3847], ["Pd", "1a", 0, 0, 0], ["Pd", "3e", 0.5, 0, 0], ["S", "6i", 0.1696, 0.8304, 0.7993]], "relaxed_in": "r²SCAN", "starting_structure": "a calculated one from the Open Quantum Materials Database"}, "values": {"refractive_index_at_long_wavelengths": 3.88, "electronic_permittivity": 15.0, "refractive_index_at_589_nm": 3.45, "refractive_index_at_589_nm_by_polarisation": {"across c": 3.73, "along c": 2.81}, "birefringence_at_long_wavelengths": 0.075, "birefringence_at_589_nm": 0.919, "abbe_number": null, "onset_of_direct_absorption_at_1_per_μm_eV": 1.11, "onset_above_band_gap_eV": 0.01, "onset_of_direct_absorption_at_10_per_μm_eV": 1.4, "direct_absorption_at_589_nm_per_μm": 41, "efficiency_of_an_ideal_solar_cell_0.5_μm_thick_by_direct_absorption_percent": 32.4}, "ground_state": {"method": "r²SCAN", "program": "dft", "energy_above_hull_meV_per_atom": 0, "magnetic_order": "none"}, "notes_on_the_results": {"notes": ["Every transition is moved up by 0.37 eV, which makes the least direct gap 1.11 eV, as in HSE06. That is also its band gap, to within 0.02 eV.", "The transition across r²SCAN's least direct gap, at a point near k = (0, 0.42, 0.07), is weak: its Kane energy 2|p|²/m is 0.83 eV, as a mean over polarisations (0.17 across c and 2.1 along c). The first transition at that point whose mean Kane energy is 1 eV or more lies 0.53 eV higher.", "The polarisations' onsets lie close together: their spread, from where one reaches 1 per μm to where all do, is 0.04 eV.", "Up to 8 eV, the mean ε₂, smoothed by 0.1 eV, has peaks of 19 at 1.9 eV and 7.6 at 5.8 eV.", "Light of 589 nm lies above the direct gap, so the index there is the real part of a complex one, which we haven't tested and which can change fast with the wavelength. The mean index doesn't rise from 656 nm to 486, where it is 4.34 and 3.66, so it has no Abbe number.", "Sunlight (AM1.5G) offers 44.3 mA/cm² above the band gap of 1.09 eV, of which a film 500 nm thick on a mirror, with no reflection at its front, absorbs 43.9. With only the radiative loss of a perfect absorber with that gap, a film's efficiency would be 32.4%.", "Spin–orbit coupling, which is left out, narrows the least direct gap by 0.05 eV, and may move the onsets by as much.", "The remaining notes are on the crystal's structure and ground state.", "Without spin–orbit coupling, a narrow gap in r²SCAN of a compound of Sb, Te, Hg or Tl can be too wide as well as too narrow."]}, "run_times": {"this_property": ["HSE06 single point with band energies (12 atoms, 80 k-points, bands at 10 k-points): 36 s on 16 vCPUs (Intel Xeon).", "HSE06 single point (12 atoms, 80 k-points): 19 s on 16 vCPUs (Intel Xeon).", "r²SCAN single point with independent-particle optics (12 atoms, 150 k-points, 137 bands, k·p interpolation between the k-points): 65 s on 4 vCPUs (Intel Xeon).", "r²SCAN single point with independent-particle optics (12 atoms, 150 k-points, 1 k-point for the optics, 38 empty bands): 25 s on 4 vCPUs (Intel Xeon).", "Together these used 21 vCPU-minutes."]}}